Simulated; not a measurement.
{"formula": "C24H24CuN6O14S2", "space_group": "P-1", "property": "relaxed structure and formation energy", "method": {"name": "r²SCAN+rVV10", "program": "dft", "known_error": "On molecular and organic crystals with hydrogen in our tests, none with a Hubbard U, it put 14 formation energies 0.1 eV per atom below their measured enthalpies, and made volumes 5% too small, on average. Its competing phases and elements may have used any of our builds. Put on one zero, their energies agreed within 0.13 meV per atom in nine of ten, but about one magnetic run in fifty ended in another state."}, "notes": ["The hull is built from a list of measured and predicted phases of these elements, in the same method. Most of those were relaxed by a learned potential and then loosely by DFT, which in a few left the potential's cell as it was.", "In our tests the cohesive energies of 22 transition metals missed by 0.4 eV per atom on average, and a compound carries its elements' errors in proportion.", "The formation energy leaves out zero-point energy, which matters with so much hydrogen, and in our tests those of compounds rich in N–H bonds lay 0.06 to 0.19 eV per atom below their measured enthalpies.", "The cohesive energy is relative to free atoms, and not to free molecules.", "An organic compound can lie far above the hull and still keep, since its bonds change only over high barriers.", "The groups are judged by their atoms' distances, and leave out bonds to metals.", "A label such as N1 counts that element's sites, in the structure's order.", "The formation energy is relative to N₂ molecules, H₂ molecules, fcc Cu, graphite, O₂ molecules and orthorhombic S₈.", "Our list of phases has no other structure of this formula, so none was compared.", "r²SCAN binds monovalent Cu in oxides too weakly against divalent Cu and the metal, by about 0.1 eV for each Cu atom in our test against measurement. So it makes Cu₂O unstable against CuO and Cu, though the real one is stable.", "Without a U, the gap in r²SCAN+rVV10 of a compound with moments on an open d shell can be several times too narrow.", "r²SCAN+rVV10 can choose the wrong magnetic order, or give one to a crystal that really has none."], "caution": "Some of these results are doubtful; see the notes after them.", "structure": {"cell": {"a": 8.225, "b": 8.733, "c": 11.489, "alpha": 112.67, "beta": 89.15, "gamma": 110.64}, "sites": [["N", "2i", 0.1951, 0.7782, 0.9102], ["N", "2i", 0.1964, 0.9429, 0.9312], ["N", "2i", 0.3579, 0.2072, 0.9053], ["H", "2i", 0.0091, 0.8014, 0.2963], ["H", "2i", 0.0352, 0.3624, 0.0437], ["H", "2i", 0.0759, 0.6018, 0.5985], ["H", "2i", 0.2187, 0.4916, 0.1203], ["H", "2i", 0.268, 0.4991, 0.8649], ["H", "2i", 0.2718, 0.2673, 0.9466], ["H", "2i", 0.2855, 0.4247, 0.3273], ["H", "2i", 0.3191, 0.5013, 0.7142], ["H", "2i", 0.3552, 0.011, 0.6434], ["H", "2i", 0.41, 0.327, 0.4285], ["H", "2i", 0.4487, 0.2629, 0.8577], ["H", "2i", 0.4896, 0.6023, 0.8444], ["Cu", "1a", 0, 0, 0], ["C", "2i", 0.0839, 0.7203, 0.4869], ["C", "2i", 0.1154, 0.9105, 0.3673], ["C", "2i", 0.1438, 0.0898, 0.2368], ["C", "2i", 0.1705, 0.8913, 0.4734], ["C", "2i", 0.1985, 0.0696, 0.3524], ["C", "2i", 0.3109, 0.0285, 0.563], ["C", "2i", 0.3255, 0.7475, 0.8556], ["C", "2i", 0.3298, 0.0419, 0.8928], ["C", "2i", 0.3408, 0.2052, 0.4411], ["C", "2i", 0.3531, 0.5772, 0.8174], ["C", "2i", 0.3985, 0.1848, 0.5456], ["C", "2i", 0.4476, 0.6706, 0.3614], ["O", "2i", 0.0156, 0.4149, 0.6019], ["O", "2i", 0.0419, 0.948, 0.1479], ["O", "2i", 0.1246, 0.7265, 0.5988], ["O", "2i", 0.1585, 0.4121, 0.0346], ["O", "2i", 0.2021, 0.2388, 0.2287], ["O", "2i", 0.3623, 0.5448, 0.4], ["O", "2i", 0.4066, 0.6698, 0.2587], ["S", "2i", 0.4682, 0.9294, 0.8279]], "relaxed_in": "r²SCAN+rVV10", "before_relaxation": {"source": "a measured one from the Crystallography Open Database", "space_group": "P-1", "cell": {"a": 8.467, "b": 8.797, "c": 11.675, "alpha": 112.1, "beta": 90.35, "gamma": 110.55}, "sites": [["N", "2i", 0.1936, 0.7828, 0.9096], ["N", "2i", 0.1935, 0.9478, 0.9305], ["N", "2i", 0.3478, 0.2071, 0.9035], ["H", "2i", 0.0315, 0.8135, 0.2981], ["H", "2i", 0.05, 0.389, 0.043], ["H", "2i", 0.1, 0.624, 0.593], ["H", "2i", 0.2, 0.495, 0.109], ["H", "2i", 0.2761, 0.5164, 0.8604], ["H", "2i", 0.2768, 0.2575, 0.9377], ["H", "2i", 0.312, 0.452, 0.34], ["H", "2i", 0.3243, 0.5248, 0.73], ["H", "2i", 0.3402, 0.0104, 0.6287], ["H", "2i", 0.3969, 0.3059, 0.4265], ["H", "2i", 0.4361, 0.2648, 0.8764], ["H", "2i", 0.4701, 0.6172, 0.8498], ["Cu", "1a", 0, 0, 0], ["C", "2i", 0.0886, 0.7196, 0.4814], ["C", "2i", 0.1221, 0.908, 0.3608], ["C", "2i", 0.1509, 0.0877, 0.2331], ["C", "2i", 0.1725, 0.8876, 0.4664], ["C", "2i", 0.2035, 0.0653, 0.3472], ["C", "2i", 0.3069, 0.0239, 0.5564], ["C", "2i", 0.3209, 0.7576, 0.8568], ["C", "2i", 0.3217, 0.0443, 0.8928], ["C", "2i", 0.3391, 0.1988, 0.4366], ["C", "2i", 0.3503, 0.5897, 0.8212], ["C", "2i", 0.3928, 0.1793, 0.5419], ["C", "2i", 0.4603, 0.6753, 0.3619], ["O", "2i", 0.01, 0.4146, 0.6092], ["O", "2i", 0.0489, 0.9501, 0.1445], ["O", "2i", 0.1232, 0.72, 0.5871], ["O", "2i", 0.1564, 0.4168, 0.0375], ["O", "2i", 0.2089, 0.2359, 0.2274], ["O", "2i", 0.3786, 0.5475, 0.3965], ["O", "2i", 0.4225, 0.6759, 0.2617], ["S", "2i", 0.4566, 0.9368, 0.8302]]}}, "values": {"formation_energy_eV_per_atom": -0.452, "energy_above_hull_meV_per_atom": 199, "cohesive_energy_eV_per_atom": 4.96, "band_gap_eV": 1.84, "gap_is_direct": false, "least_direct_gap_eV": 2.12, "density_g_per_cm3": 1.76, "volume_Å3_per_atom": 9.94, "magnetic_order": "ferromagnetic", "kind_of_order_is_decided_in_this_method": false, "net_moment_μB_per_formula_unit": 1.0, "covalent_groups_of_non_metals_per_formula_unit": {"C3H5N3S": 2, "C9H5O6": 2, "H2O": 2}, "dimensions_of_bonding": 0, "is_polar": false, "nearest_neighbours_Å": {"H–O": 0.97, "N–H": 1.02, "H–C": 1.08, "C–O": 1.23, "N–C": 1.29, "C–C": 1.39, "C–S": 1.74, "N–Cu": 1.93}, "neighbours": {"N1": "1 C at 1.29 Å and 1 N at 1.36 Å (C–N–N 113°)", "N2": "1 C at 1.33 Å, 1 N at 1.36 Å (C–N–N 115°) and 1 Cu at 1.93 Å", "N3": "2 H at 1.02 and 1.03 Å (120° apart) and 1 C at 1.33 Å", "H1, H5, H8, H9, H10 and H12": "1 C at 1.08 to 1.09 Å", "H2": "1 O at 0.97 Å, facing 1 N at 2.05 Å (O–H···N 163°)", "H3": "1 O at 1.02 Å, facing 1 O at 1.55 Å (O–H···O 176°)", "H4": "1 O at 0.97 Å, facing 1 O at 1.95 Å (O–H···O 160°)", "H6 and H11": "1 N at 1.02 to 1.03 Å, facing 1 O at 1.82 to 1.90 Å (N–H···O 169°)", "H7": "1 O at 1.03 Å, facing 1 O at 1.49 Å (O–H···O 168°)", "Cu": "2 N at 1.93 Å and 4 O (2 at 1.98 and 2 at 2.73 Å) [CuN₂O₂ square; 2 more O at 3.23 Å]", "C1, C3 and C12": "2 O at 1.23 to 1.31 Å (123 to 124° apart) and 1 C at 1.48 to 1.50 Å", "C2, C6 and C9": "1 H at 1.08 Å and 2 C at 1.39 Å (C–C–C 120 to 121°)", "C4, C5 and C11": "3 C at 1.39 to 1.50 Å", "C7": "1 N at 1.29 Å, 1 C at 1.48 Å (N–C–C 125°) and 1 S at 1.75 Å", "C8": "2 N at 1.33 Å (125° apart) and 1 S at 1.74 Å", "C10": "3 H at 1.09 Å and 1 C at 1.48 Å", "O1 and O7": "1 C at 1.23 Å", "O2": "1 C at 1.26 Å and 1 Cu at 1.98 Å (C–O–Cu 110°)", "O3 and O6": "1 H at 1.02 to 1.03 Å and 1 C at 1.31 Å", "O4": "2 H at 0.97 Å (106° apart)", "O5": "1 C at 1.26 Å and 1 Cu at 2.73 Å (C–O–Cu 74°)", "S": "2 C at 1.74 and 1.75 Å (88° apart)"}, "shortest_distances_of_other_pairs_Å": {"Cu–C": 2.69}, "lowest_mixture_of_other_formulas": [{"formula": "NH4HCO3", "space_group": "Pccn", "share_of_atoms": 0.422, "formation_energy_eV_per_atom": -0.965, "structure_is_from": "the Materials Project"}, {"formula": "C", "share_of_atoms": 0.282}, {"formula": "(NH4)2SO4", "space_group": "Pna2_1", "share_of_atoms": 0.211, "formation_energy_eV_per_atom": -0.92, "structure_is_from": "the Materials Project"}, {"formula": "C3H3O3N3", "space_group": "C2/c", "share_of_atoms": 0.056, "formation_energy_eV_per_atom": -0.711, "structure_is_from": "the Materials Project"}, {"formula": "CuS", "space_group": "R-3m", "share_of_atoms": 0.028, "formation_energy_eV_per_atom": -0.291, "structure_is_from": "our own calculations"}], "energy_above_that_mixture_meV_per_atom": 199}, "measured": ["Measured at 150 K: a = 8.467 Å, b = 8.797 Å, c = 11.675 Å, α = 112.10°, β = 90.35° and γ = 110.55° (Acta Crystallographica E, 2002; COD 2201402). The relaxed volume is 5.3% smaller. In the measured cell, the relaxed fractional coordinates put every atom but H within 0.15 Å of its measured place, and every H within 0.26 Å. A measured place of H is often rough, above all where it was found with X-rays, which hardly see H and put it too near the atom that it is bonded to."], "notes_on_the_results": {"notes": ["DFT reaches this structure both by itself and after a learned potential has taken the relaxation's first steps. No distortion of lower symmetry was looked for, except any that an order of spins or orbitals brings, so the crystal may be unstable against one.", "Its volume ends 5% smaller than in the measured structure from which it began. The calculation leaves out thermal and zero-point expansion.", "The strongest bonds, judged by their lengths, form separate CuC₂₄O₁₂N₆H₂₀S₂ and H₂O groups, and the shortest contact between those is H–O at 1.49 Å. That joins two of one kind of part, and not parts of different kinds. Between atoms other than H it is O–O at 2.51 Å.", "The CuS in the mixture lies 8 meV per atom below a measured form, which is in space group P6_3/mmc (COD 9009723).", "The magnetic order is undecided, since the lowest states are too close to rank with confidence. The spins lie 8.2 Å or more apart and hardly couple, so they would be paramagnetic at all but the lowest temperatures.", "The band gap runs from the top of the valence bands at the zone-boundary point k = (0.5, −0.5, 0) in the majority spin to the bottom of the conduction bands at the zone-boundary point k = (0, 0, 0.5) in the other. The least direct gap within one spin lies at the zone-boundary point k = (0, 0.5, −0.5). Here k is in the reciprocal axes of the conventional cell."]}, "run_times": {"relaxation_and_ground_state": ["The learned potential PET-MAD, first guess at the structure, which DFT may not use (71 atoms): 28 s on 4 vCPUs (Intel Xeon).", "r²SCAN+rVV10 single point, 18 runs: from 7 s (71 atoms, 12 k-points, light settings) to 21 s (142 atoms, 6 k-points, spin-polarised, light settings) on 16 vCPUs, summing to 4.2 min.", "r²SCAN+rVV10 relaxation, 5 runs (spin-polarised): from 36 s (71 atoms, 12 k-points, 13 steps) to 81 s (142 atoms, 36 k-points, 2 steps) on 16 vCPUs (AMD EPYC), summing to 4.6 min.", "r²SCAN+rVV10 single point with band energies, 2 runs (71 atoms, 72 k-points, spin-polarised): 73 s (bands at 74 k-points) and 3.4 min (bands at 97 k-points) on 16 vCPUs.", "Together these used 3.6 vCPU-hours."]}}